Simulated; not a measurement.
{"title": "A matched pair for the selective deposition of Ru: Ru(EtCp)(dmpd), with BuSH as the inhibitor, on Ru(0001) and on SiO₂", "precursor": "Ru(EtCp)(dmpd) [(2,4-dimethylpentadienyl)(ethylcyclopentadienyl)ruthenium]", "inhibitor": "BuSH [butanethiol]", "co-reactant": "H₂ [hydrogen]", "series": ["Selective deposition: each precursor, after BuSH [butanethiol], on two surfaces. The first is bare Ru(0001), and the second is amorphous SiO₂ with 4.1 OH per nm²", "Selective deposition: Ru(EtCp)(dmpd) [(2,4-dimethylpentadienyl)(ethylcyclopentadienyl)ruthenium], after each inhibitor, on two surfaces. The first is bare Ru(0001), and the second is amorphous SiO₂ with 4.1 OH per nm²"], "method": "Plane-wave PAW DFT, on periodic slabs. Learned potentials quenched any glass and proposed the poses and paths, and r²SCAN+rVV10 refined the lowest, so it gives the structures, bond lengths and charges. The other functionals' energies are single points on those structures, with hybrids only where the slab has a gap. A lower pose or path may exist, and only a few sorts of first reaction were searched. On a layer those were up to three sorts at what is left of the surface, and one attack on the inhibitor.", "known_errors": "Such calculations failed our test of whether they predict a measured selectivity. A kinetic rule, which we fixed beforehand, turned their energies into a call of growth on one surface, on the other, or with no selectivity. It was right for 22 of 50 published cases (44%), where always saying “no selectivity” is right for 25. Of the 25 selective cases it got 6 and had 3 backwards, and it called 9 of the other 25 selective. Where all the functionals agreed it was right for 19 of 38. On 24 further cases it got 11, as does that same guess. This tests the slabs, the energies and that rule together, and says nothing of any one energy's accuracy. The simpler comparisons of rates that are given here weren't tested themselves, and neither they nor the methods' agreement should be read as a forecast of whether or where a film grows. Each surface is one small, ideal patch, which is taken to stay as it is. A rate is that of the most reactive site that was found, however scarce, so a face with few such sites can seem as reactive as one with many. Steps, grain boundaries, dirt, later reactions, the precursor's decomposition in the gas and the growth of nuclei are left out, so a ratio of first steps' rates isn't a film's selectivity. This method's transition states missed our check against measurements: r²SCAN+rVV10 put 18 of 19, mostly of small molecules on silicon and metals, lower against the gas than experiments do, and was off by 0.38 eV on average (76% of their mean size, or 3.7 decades in a rate at 250 °C), and rev-vdW-DF2 by 0.30 eV (59%). A second check judged r²SCAN+rVV10's mean errors by pass marks that we fixed beforehand. Its measurements are mostly of small molecules, and its desorptions mostly of weakly bound ones, near 200 K. The 55 free-energy barriers to desorption from metals were 22% off, mostly too high, which passes, but is no better than guessing one value for all (rev-vdW-DF2 was 30% off, mostly too low, and misses). Without Au and Ag r²SCAN+rVV10's error is 32%, which would miss. The 31 on bare oxides and graphite were 18% off, which passes (rev-vdW-DF2 was 29% off, and misses). The 20 prefactors of desorption were 1.5 decades off, mostly too high, which only just passes, but is no better than guessing one value for all. The 16 free-energy barriers to a first reaction on metals were 26% off, mostly too low, which misses (rev-vdW-DF2 was 26% off, mostly too low, and misses). The 14 free-energy barriers to a layer's decomposition on metals were 51% off, mostly too high, which misses, and is no better than guessing one value for all (rev-vdW-DF2 was 50% off, and misses). The worst was four times too high, in a perfect layer that left its fragments no free site, and 3 more layers gave no value. The 10 chances that a precursor reacts at a collision were 4.2 decades off, too high in 8, which misses, and is no better than guessing one value for all (rev-vdW-DF2 was 4.0 decades off, too high in 8, and misses). About half of those references are our estimates from the dose that saturates a face, whereas the calculation is for its best site. The 12 chances that H₂ or CH₄ reacts at a collision with a metal were 1.6 decades off, too high in 12, which passes (rev-vdW-DF2 was 1.0 decades off, too high in 10, and passes). The 43 full layers' densities were 27% off, which misses. On metals the outcome was right for 42 of 43 molecules that react on heating, and 18 of 27 that leave whole, which misses. Another 5 of its slowest cases hadn't ended. No rate was checked for a precursor of Mo, Ru or Hf, on a native oxide, or for any precursor on a layer. The SiO₂ slab isn't in its lowest form. The values here count from the slab as it was prepared, unless they say otherwise.", "definitions": "Energies are electronic ones, in eV, with no zero-point term. A binding energy, a top and a reaction energy count from the surface and the molecule apart, and are negative where they lie lower. A reaction's top is its highest saddle, or what stands in for one, and its products may lie higher still. Its barrier is that top above the whole molecule's bound state, as it's given. No barrier was searched between that state and the gas or a path's start, so the desorption barrier is taken as the binding's size. A reaction's values are those of the site where its path was followed, and its product may lie lower at another. A table of the fastest reaction's rates takes each method's own fastest at each temperature. But on a layer each reaction's way in from the gas was followed too, and gives the top where it's the harder step. A layer's loss counts from the intact layer, with any co-reactant apart. It's that of one of the better-held molecules, so a weaker one may go sooner, and the last ones later. A method that has no value for it is given r²SCAN+rVV10's in the fates. Those and the uptakes are a freshly dosed layer's, before any co-reactant. A star marks what is bound to the surface, and ·H a molecule or ligand that has taken up a hydrogen.", "rates": {"about": "Rates are by transition-state theory, from each named method's energies on r²SCAN+rVV10's structures, with a value for each temperature. The spread is the range of the methods' logarithms. rev-vdW-DF2 and optB88-vdW are close kin, so their agreement shows little. Gases are ideal, with their translation, rigid rotation, symmetry number and spin. Calculated vibrations are r²SCAN+rVV10's harmonic ones, of the whole molecule and of the surface's light atoms that it engages. A small imaginary one counts as real, and any under 50 cm⁻¹ is raised to that. Estimated vibrations come from a rule of ours, which turns a gas's rigid motions into soft vibrations and is fitted to calculated ones, so their prefactors are only typical ones. On 919 calculated states, most of them outside that fit, it misses the free energy's thermal part by 12% on average (about 13-fold in a rate at 280 °C), and by far more with bulky ligands, so it's shifted to match a like calculated state where there is one. For a bulky precursor that is bonded or reacting on an insulator's layer, that shift instead comes from fits of ours to how tightly its structure is held, made on about 4,000 calculated states. With each face left out in turn, they miss those states' thermal part by 5% on average (about threefold in a rate at 250 °C). They're less sure in the most crowded states, and at a top that is no saddle. On a conductor's layer the same fits are used, and are less sure, since they were made on insulators. They're corrected there by half of their mean miss on the clean face, for that precursor or else for others. Every site is taken to cover 0.2 nm², to match the calculated one, to ignore its neighbours and to trap each molecule that strikes it while it's empty. Desorption follows from that by detailed balance. “At once” marks a constant over kT/h, about 10¹³ s⁻¹, where this theory fails and no spread is given. A reaction's rate is how fast an unreacted site is converted for good, if that were its only reaction. A product can fall back until its by-product leaves, or until a further step uses it up, which is assumed to take a second. Only the time that a site spends unreacted is counted, so a rate can exceed that step's. A layer's group that leaves as a molecule counts as lost only once it's in the gas. An H atom that splits off an arriving molecule on a metal is assumed not to return. The rate includes the wait for a molecule, so it can't exceed the collisions, and methods that all reach that limit may still differ on the barrier. Tunnelling, other conformers and a weakly bound molecule's free gliding are left out, so the spread isn't the whole error. These are single steps on an ideal face, and not rates of growth.", "celsius": [150, 250, 350], "pressures_Pa": {"precursor": 10, "inhibitor": 100, "co-reactant": 100}}, "surfaces": {"Ru(0001)": {"is": "bare Ru(0001)", "work_function_eV": {"r²SCAN+rVV10": 5.15}}, "SiO₂": {"is": "amorphous SiO₂ with 4.1 OH per nm²", "note": "This is one patch of 1.5 nm² of one glass, whose sites differ from each other and from other patches'. It has strained small rings, and hollows about 5 Å deep.", "slab's_band_edges_from_the_vacuum_eV": {"r²SCAN+rVV10": {"highest_filled": -8.15, "lowest_empty": -1.93}, "HSE06-D3(BJ)": {"highest_filled": -9.09, "lowest_empty": -1.75}}}}, "precursor_on_the_clean_surfaces": {"Ru(0001)": {"cell": "1.01 nm², 64 atoms before the gas, 3×3 k-points and 510 eV", "doubts": ["Some of these results are doubtful; see the notes after them."], "whole_molecule": {"shortest_distances_Å": {"its Ru to the face's Ru": 2.6, "its C to the face's Ru": 2.1}, "its_most_stretched_bond": "Ru–C, by 100%", "bader_charge_of_the_bound_molecule_e": -0.73, "binding_energy_eV": {"r²SCAN+rVV10": -3.23, "rev-vdW-DF2": -2.71, "optB88-vdW": -2.52, "spread": "0.71 eV (22%)"}, "vibrations": "calculated", "desorption": {"log10_prefactor_per_second_at_250_C": 19.5, "log10_rate_constant_per_second": {"r²SCAN+rVV10": [-21.1, -13.4, -8.1], "rev-vdW-DF2": [-14.9, -8.3, -3.9], "optB88-vdW": [-12.7, -6.5, -2.3], "spread": [8.4, 6.9, 5.8]}}}, "fastest_reaction_by_r²SCAN+rVV10_at_250_C": {"equation": "Ru(EtCp)(dmpd) → C₁₄H₁₉Ru* + H*, by C–H scission", "doubts": ["Its top is the highest structure on the lowest way through all that DFT's search calculated, and may be no true saddle.", "Some of these results are doubtful; see the notes after them."], "sort": "scission of one of its C–H bonds", "lengths_at_its_top_Å": {"C–H, parting": 1.54}, "bader_charge_of_the_gas's_atoms_at_its_end_e": -1.09, "reaction_energy_eV": {"r²SCAN+rVV10": -3.53, "rev-vdW-DF2": -2.98, "optB88-vdW": -2.74, "spread": "0.79 eV (22%)"}, "vibrations": "calculated", "log10_prefactor_per_second_at_250_C": 13.0, "notes_on_the_results": {"doubts": ["An approximate top stands in for its transition state, so its rate is rough."]}}, "notes_on_the_results": {"doubts": ["The bound molecule comes within 2.5 Å of its periodic image, so its energy includes that contact.", "The bound molecule has a bond far longer than in the gas (Ru–C, by 100%), so it's only loosely called whole. Its binding, and the barriers that count from it, are those of a molecule that has already opened or partly come apart."]}}}, "inhibitor_on_the_clean_surfaces": {"Ru(0001)": {"cell": "1.01 nm², 64 atoms before the gas, 3×3 k-points and 510 eV", "whole_molecule": {"shortest_distances_Å": {"its S to the face's Ru": 2.3}, "bader_charge_of_the_bound_molecule_e": -0.01, "binding_energy_eV": {"r²SCAN+rVV10": -2.08, "rev-vdW-DF2": -1.77, "optB88-vdW": -1.71, "spread": "0.37 eV (18%)"}, "vibrations": "calculated", "desorption": {"log10_prefactor_per_second_at_250_C": 18.3, "log10_rate_constant_per_second": {"r²SCAN+rVV10": [-5.8, -1.2, 1.9], "rev-vdW-DF2": [-2.1, 1.8, 4.5], "optB88-vdW": [-1.4, 2.4, 4.9], "spread": [4.4, 3.6, 3.0]}}}, "fastest_reaction_by_r²SCAN+rVV10_at_250_C": {"equation": "BuSH → SBu* + H*, by S–H scission", "sort": "scission of its S–H bond", "lengths_at_its_top_Å": {"S–H, parting": 1.4}, "bader_charge_of_the_gas's_atoms_at_its_end_e": -0.54, "vibrations": "calculated", "log10_prefactor_per_second_at_250_C": 12.3}, "other_reactions": [{"equation": "BuSH → C₄H₉S* + H*, by C–H scission", "doubts": ["Some of these results are doubtful; see the notes after them."], "notes_on_the_results": {"doubts": ["Its reaction energy is that of a lower form of the product, to which no way was calculated."]}}]}, "SiO₂": {"whole_molecule": {"shortest_distances_Å": {"its S to the face's H": 2.17}, "bader_charge_of_the_bound_molecule_e": 0.09, "binding_energy_eV": {"r²SCAN+rVV10": -0.94, "rev-vdW-DF2": -0.9, "optB88-vdW": -1.14, "HSE06-D3(BJ)": -1.03, "ωB97M-V": -0.94, "spread": "0.24 eV (26%)"}, "vibrations": "calculated", "desorption": {"log10_prefactor_per_second_at_250_C": 17.4, "log10_rate_constant_per_second": {"r²SCAN+rVV10": [7.6, 9.5, 10.8], "rev-vdW-DF2": [8.1, 9.9, 11.1], "optB88-vdW": [5.2, 7.5, 9.1], "HSE06-D3(BJ)": [6.5, 8.6, 10.0], "ωB97M-V": [7.6, 9.5, 10.8], "spread": [2.9, 2.4, 2.0]}}}, "fastest_reaction_by_r²SCAN+rVV10_at_250_C": {"equation": "OH* + BuSH → SBu* + H₂O", "sort": "condensation of its S–H with the face's O–H group", "lengths_at_its_top_Å": {"S–H, parting": 1.68, "Si–O, parting": 1.74, "H–O, forming": 1.16, "Si–S, forming": 2.47}, "desorption_barrier_of_the_by_product_eV": {"r²SCAN+rVV10": 0.2, "rev-vdW-DF2": 0.06, "optB88-vdW": 0.13, "HSE06-D3(BJ)": 0.06, "ωB97M-V": 0.17, "spread": "0.14 eV (70%)"}, "vibrations": "calculated", "log10_prefactor_per_second_at_250_C": 11.9}, "other_reactions": [{"equation": "BuSH → SBu* + H*, by S–H scission, opening one of the face's Si–O bonds", "notes_on_the_results": {"doubts": ["At 250 °C its product mostly falls back.", "A path with a saddle 0.12 eV lower was passed over, for its poorer product or its other stages."]}}]}}, "inhibitor_layers": {"Ru(0001)": {"form": "a layer of C₄H₉S from BuSH, held by S–Ru bonds (BuSH → C₄H₉S* + ½ H₂)", "molecules_in_the_cell": 9, "molecules_per_nm2": 5.7, "height_Å": 7.7, "bonds_to_the_face": {"S–Ru": {"for_each_molecule": 2.8, "mean_Å": 2.37}}, "share_of_the_face_hidden_from_above": 0.99, "widest_opening_from_above_Å": 0.2, "widest_opening_with_one_missing_Å": 2.3, "energy_of_adding_the_first_eV": {"r²SCAN+rVV10": -2.93, "rev-vdW-DF2": -2.64, "optB88-vdW": -2.6, "spread": "0.33 eV (11%)"}, "loss_by_heat": {"equation": "C₄H₉S* → C₄H₉* + S*", "doubts": ["Some of these results are doubtful; see the notes after them."], "reaction_energy_eV": {"r²SCAN+rVV10": 0.16, "rev-vdW-DF2": 0.11, "optB88-vdW": 0.09, "spread": "0.07 eV (44%)"}, "vibrations": "calculated and estimated", "log10_rate_of_crossing_its_top_per_molecule_per_second": {"r²SCAN+rVV10": [4.7, 6.3, 7.4], "rev-vdW-DF2": [5.4, 6.8, 7.8], "optB88-vdW": [5.0, 6.5, 7.6], "spread": [0.7, 0.5, 0.4]}, "notes_on_the_results": {"doubts": ["By r²SCAN+rVV10 at 250 °C its product mostly falls back, so its rate of crossing is an upper limit on its decomposing by this path.", "In C₄H₉S* → C₄H₉* + S* nothing was followed to the gas. Its products were reached by no joined path, and may still lie far above their lowest places. So the molecule may decompose nearly as fast as it crosses that top.", "Its reaction energy is that of a lower form of the product, to which no way was calculated.", "The layer is crowded, in that its weakest molecule gains 1.0 eV less than a lone one in r²SCAN+rVV10. Any one molecule's loss can relieve that, so a fast loss may only thin the layer.", "Some states of C₄H₉S* → C₄H₈ + SH* were found at another of the layer's molecules than its first path, so the atoms that are listed for those may be a bystander's."]}}, "loss_by_H₂": {"equation": "C₄H₉S* + H₂ → BuSH + H*", "doubts": ["Some of these results are doubtful; see the notes after them."], "note": "In r²SCAN+rVV10 its top is crossed far faster than this, and the rate is set by the escape of what leaves.", "reaction_energy_with_the_by_product_adsorbed_eV": {"r²SCAN+rVV10": 0.46, "rev-vdW-DF2": 0.58, "optB88-vdW": 0.65, "spread": "0.19 eV (41%)"}, "reaction_energy_with_the_by_product_in_the_gas_eV": {"r²SCAN+rVV10": 1.57, "rev-vdW-DF2": 1.49, "optB88-vdW": 1.74, "spread": "0.25 eV (16%)"}, "vibrations": "calculated", "log10_rate_per_molecule_per_second": {"r²SCAN+rVV10": [-9.5, -5.2, -2.9], "rev-vdW-DF2": [-7.8, -4.5, -2.4], "optB88-vdW": [-10.8, -6.9, -4.3], "spread": [3.0, 2.4, 1.9]}, "notes_on_the_results": {"doubts": ["Another proposed path, which might be lower, came to nothing in DFT.", "A stretch of its way has no located saddle, and a higher one may lie there.", "Its saddle is very loose, or another motion's.", "This is of H₂'s binding. No bound state of the whole molecule was found.", "The layer is crowded, in that its weakest molecule gains 1.0 eV less than a lone one in r²SCAN+rVV10. Any one molecule's loss can relieve that, so a fast loss may only thin the layer."]}}}, "SiO₂": {"form": "a layer of C₄H₉S from BuSH, held by S–Si bonds, in place of some of the face's OH (BuSH + OH* → C₄H₉S* + H₂O)", "molecules_in_the_cell": 5, "molecules_per_nm2": 3.4, "height_Å": 3.5, "bonds_to_the_face": {"S–Si": {"for_each_molecule": 1.0, "mean_Å": 2.11}}, "share_of_the_face_hidden_from_above": 0.94, "widest_opening_from_above_Å": 1.6, "widest_opening_with_one_missing_Å": 2.4, "face's_protons_left_in_the_cell": {"O–H": 1}, "energy_of_adding_the_first_eV": {"r²SCAN+rVV10": 0.24, "rev-vdW-DF2": 0.19, "optB88-vdW": 0.06, "HSE06-D3(BJ)": 0.06, "ωB97M-V": 0.2, "spread": "0.18 eV (75%)"}, "notes_on_the_results": {"doubts": ["By r²SCAN+rVV10 this form wouldn't be taken up in 100 s at 100 Pa and then stay for a second, between 100 and 300 °C, so the layer may not form.", "At 200 °C, with the inhibitor at 100 Pa and what it gives off at 0.1 Pa, this layer's free energy is about 1.7 eV a cell above that of the clean face, by r²SCAN+rVV10 and a lone molecule's thermal terms. So it would fill only with more of the inhibitor, or less of that gas."]}}}, "precursor_on_a_full_layer": {"Ru(0001)": {"note": "These take the layer as given, though r²SCAN+rVV10 doesn't show it to stay at 150 or 250 or 350 °C.", "whole_molecule": {"shortest_distances_Å": {"its C to an inhibitor's H": 2.73}, "height_of_its_Ru_above_the_undisturbed_layer's_highest_heavy_atom_Å": 3.6, "bader_charge_of_the_bound_molecule_e": 0.02, "binding_energy_eV": {"r²SCAN+rVV10": -0.54, "rev-vdW-DF2": -0.44, "optB88-vdW": -0.7, "spread": "0.26 eV (48%)"}, "vibrations": "estimated", "desorption": {"log10_rate_constant_per_second": {"r²SCAN+rVV10": ["at once", "at once", "at once"], "rev-vdW-DF2": ["at once", "at once", "at once"], "optB88-vdW": [11.9, "at once", "at once"]}}}}, "SiO₂": "It wasn't calculated, since this layer isn't shown to stay at any of these temperatures, by any of the methods."}, "precursor_on_a_layer_with_one_molecule_missing": {"Ru(0001)": {"note": "These take the layer as given, though r²SCAN+rVV10 doesn't show it to stay at 150 or 250 or 350 °C.", "whole_molecule": {"shortest_distances_Å": {"its H to an inhibitor's H": 2.13}, "height_of_its_Ru_above_the_undisturbed_layer's_highest_heavy_atom_Å": 2.4, "bader_charge_of_the_bound_molecule_e": 0.01, "binding_energy_eV": {"r²SCAN+rVV10": -0.63, "rev-vdW-DF2": -0.55, "optB88-vdW": -0.82, "spread": "0.27 eV (43%)"}, "vibrations": "estimated", "desorption": {"log10_rate_constant_per_second": {"r²SCAN+rVV10": [12.7, "at once", "at once"], "rev-vdW-DF2": ["at once", "at once", "at once"], "optB88-vdW": [10.4, 12.1, "at once"]}}}, "fastest_reaction_by_r²SCAN+rVV10_at_250_C": {"equation": "Ru(EtCp)(dmpd) → C₁₄H₁₉Ru* + H*, by C–H scission", "doubts": ["Its way in between the inhibitors wasn't followed all the way from the gas, and may have a higher point.", "Some of these results are doubtful; see the notes after them."], "sort": "scission of one of its C–H bonds", "lengths_at_its_top_Å": {"C–H, parting": 1.72}, "reaction_energy_eV": {"r²SCAN+rVV10": 1.39, "rev-vdW-DF2": 1.86, "optB88-vdW": 1.57, "spread": "0.47 eV (34%)"}, "vibrations": "estimated", "log10_prefactor_per_second_at_250_C": 11.1, "notes_on_the_results": {"doubts": ["By r²SCAN+rVV10 at 250 °C its H could return within a second, so its rate holds only if that H is carried off."]}}}, "SiO₂": "It wasn't calculated, since this layer isn't shown to stay at any of these temperatures, by any of the methods."}, "comparison": {"about": "These are calculated steps on ideal slabs, and no forecast of whether or where a film grows, even where the methods agree. A rule that we built on such steps called 22 of 50 published cases of selective deposition rightly (44%), where always saying “no selectivity” gets 25. What follows comes from the same states as the rates above. The precursor's uptake is how often an empty site gains it for at least a second. Where the bound molecule stays that long, every collision is assumed to count, less any that a calculated saddle before that state turns back. Otherwise it's the collisions times the chance of its likeliest reaction that leaves its central atom there. It has a range where a product can fall back or carry that atom off, or where the whole molecule, if it ignored its neighbours, would fill most sites but leaves within a second, as the further step that uses that state up takes a second or no time. Where r²SCAN+rVV10 has a by-product leave within that second, its calculated exit is the further step, and gives no range. By our own criterion the inhibitor stays where a lone molecule takes the layer's form within 100 s at 100 Pa, and then can't return to the gas within a second. A form that loses an H to a metal, or an acidic one to a bare metallic nitride's N or a metal's adsorbed O (whose hop to the metal is assumed), stays instead unless it's over 0.2 eV uphill in free energy, with that H adsorbed or gone as H₂ at 0.1 Pa, and always where we lack the H's energy. The layer is then taken to be complete, unless heat removes one of its molecules, or takes one over the top of a scission on a metal (other than a β hydrogen's), within a second, which may only thin it, and the precursor then has no rate. Nor has it where a form that wouldn't last crosses such a top, or loses one of two fragments other than H, sooner than it returns to the gas. Otherwise, where no form stays the surface is taken to be clean, though a few molecules may still break there, and where only another form does, whose layer wasn't calculated, the precursor has no rate. A layer is full by our own cut-off on what a further molecule gains, and a missing molecule's site is as it was before the inhibitor came. Further bonds, cross-links and reactions of a molecule's leftover ligands are left out, and only a few sorts of loss were searched. A form that has given off a by-product is assumed not to return, though on a hydroxylated oxide it might, by taking a neighbouring OH's proton.", "the_inhibitor's_fate": {"Ru(0001)": {"r²SCAN+rVV10": ["thins or decomposes", "thins or decomposes", "thins or decomposes"], "rev-vdW-DF2": ["thins or decomposes", "thins or decomposes", "thins or decomposes"], "optB88-vdW": ["thins or decomposes", "thins or decomposes", "thins or decomposes"]}, "SiO₂": {"r²SCAN+rVV10": ["reacts too slowly to stay", "reacts too slowly to stay", "reacts too slowly to stay"], "rev-vdW-DF2": ["reacts too slowly to stay", "reacts too slowly to stay", "reacts too slowly to stay"], "optB88-vdW": ["reacts too slowly to stay", "reacts too slowly to stay", "reacts too slowly to stay"], "HSE06-D3(BJ)": ["reacts too slowly to stay", "reacts too slowly to stay", "reacts too slowly to stay"], "ωB97M-V": ["reacts too slowly to stay", "reacts too slowly to stay", "reacts too slowly to stay"]}}, "log10_of_the_precursor's_uptake_on_Ru(0001)_over_that_on_SiO₂": {"without the inhibitor": {"r²SCAN+rVV10": ["0.0 to 7.8", 7.1, 5.8], "rev-vdW-DF2": ["0.1 to 9.6", 8.1, 6.6], "optB88-vdW": ["0.0 to 4.3", 4.3, 3.4], "spread": [5.3, 3.8, 3.2]}}, "at_250_C": {"the inhibitor": "By r²SCAN+rVV10, on Ru(0001) the inhibitor thins or decomposes, and on SiO₂ it reacts too slowly to stay. On Ru(0001) heat breaks up a better-held molecule of the layer in very roughly 10^-6 s (C₄H₉S* → C₄H₉* + S*, +0.2 eV), though its fragments may rejoin. What that leaves can differ from the calculated gap.", "without the inhibitor": "By r²SCAN+rVV10, on Ru(0001) the precursor binds by 3.2 eV and stays, and is assumed to be taken up at every collision, which is an upper limit, as any barrier on its way in is left out. On Ru(0001) its bound state already has a bond far longer than in the gas, and so is partly reacted. On SiO₂ the precursor is taken up by reacting (O–H* + Ru(EtCp)(dmpd) → O–Ru(EtCp)* + Hdmpd), at very roughly 10^-3 s⁻¹. On SiO₂ the top is approximate, so the rate is rough. Its calculated uptake is at least tenfold faster on Ru(0001) by all 3 methods."}}, "run_times": {"about": "Measured hours of all the calculations that this pair draws on, most of which other records share. A card is a GPU.", "programs": ["dft", "dft", "PET-MAD-S 1.6.0", "dft-python", "simple-dftd3 1.7"], "r²SCAN+rVV10": {"core_hours": 2581.29, "card_hours": 0.22}, "rev-vdW-DF2": {"core_hours": 238.28}, "optB88-vdW": {"core_hours": 273.58}, "HSE06-D3(BJ)": {"core_hours": 8.54, "card_hours": 0.18}, "ωB97M-V": {"core_hours": 1.38, "card_hours": 0.46}, "searches, and other runs": {"core_hours": 907.01, "card_hours": 0.33}}}